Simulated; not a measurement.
{"material": "amorphous SiO₂/largely crystalline HfO₂ with an oxide layer of 50% Mg and 50% W, at 3.6×10¹⁴ cations/cm²", "family": "thinner and thicker dipole layers between amorphous silica and largely crystalline hafnia", "design": {"dopant": "Mg", "codopant": "W", "share": 50, "cations": 4}, "added_cations_1e14_per_cm2": {"Mg": 1.81, "W": 1.81}, "method": "Learned potentials made this structure. NEP89 quenched the two films, and PET-MAD relaxed them, and then, with every mass set to 25 u, melted the middle of the stack at 5000 K, held it at 3200 K for 4.5 ps, cooled it to 1400 K in 9 ps and then to 100 K, and relaxed it. r²SCAN at 500 eV (PAW, Γ point, dipole correction) then relaxed it for up to 12 steps, towards 0.12 eV/Å. Atoms tagged 0 stayed where the potentials put them, and those tagged 2 moved as one body. The undoped stacks' and crystalline oxides' values were calculated beforehand in the DFT code, with the same PAW files. A threshold shift is the vacuum step of a blank, which is the same stack with a layer of HfO₂, less this stack's. The blank's layer has as many cations as this one. What HSE06 adds to the blank is taken from a blank with eight. No cell was tested for whether bonds still join the silica to the hafnia.", "check_against_measurements": "At this dose the method failed its check. With La, Al and Y, mean shifts from the blank were 0.165 V off, where predicting no shift gives 0.166, though the three came out in the measured order. From the stack with no layer, which wasn't the check's zero, they were 0.05 V off. The measured values were interpolated or scaled from other doses, and the other elements and quantities are unchecked at this one. Measured with Mg alone, in other stacks: −0.2 V (Ritzenthaler et al., ICICDT 2015) and −0.5 V (Sato et al., VLSI Symposium 2008), both at unknown doses. No measured shift was compared for W.", "limits": "There is no silicon channel, gate metal or fixed charge, and the layer was put at the interface by hand. The potentials have no explicit long-range electrostatics. PET-MAD's energies favour large dipoles more than r²SCAN's do, so it probably exaggerates differences between layers. The slab's free faces can set its gap. The melt's height is fixed by an assumed volume for each oxide, which the added thickness mostly repeats.", "note": "This is one small glass. Its step scatters from glass to glass by 0.6 to 1.2 V, depending on the layer, so only the mean of many is a prediction. A state's shares are as the DFT code divides it among the atoms, and another division would give other shares.", "zero_of_the_shifts": "The blank only adds HfO₂ to HfO₂, which should shift nothing, yet its vacuum step lies 0.21 ± 0.05 V from that of the stack with no layer, for an unknown cause. So the zero of these shifts is unsure by about that much, and those from the blank were mostly more negative than the measured ones.", "threshold_shift_of_all_cells_V": {"mean": -0.209, "standard_error": 0.069, "cells": 128, "mean_from_the_stack_with_no_layer": 0.004}, "r2SCAN": {"vacuum_step_hafnia_less_silica_eV": -1.485, "slab_gap_eV": 3.444, "highest_filled_state_shares": {"O": 0.94, "Si": 0.0, "Hf": 0.05, "W": 0.0, "Mg": 0.01}, "lowest_empty_state_shares": {"O": 0.39, "Si": 0.0, "Hf": 0.07, "W": 0.53, "Mg": 0.0}, "threshold_shift_V": -0.111, "largest_force_left_eV_per_angstrom": 0.112, "dopants": {"Mg": {"effective_coordination_number": 5.0, "oxygen_bond_angstrom": 2.061, "share_of_its_oxygens_on_Si": 0.3, "share_of_its_oxygens_on_Hf": 0.5}, "W": {"effective_coordination_number": 4.64, "oxygen_bond_angstrom": 1.845, "share_of_its_oxygens_on_Si": 0.1, "share_of_its_oxygens_on_Hf": 0.7}}, "Si_O_Si_bridges": 44, "oxygens_on_one_Si": 8, "O_O_bonds": 0}, "structure_from_the_learned_potentials": {"cell_angstrom": [10.5, 10.5, 28.0], "elements": "O O Si O O O O O O Si Si O Si Si Si O O O Si O O O Si O O O Si Si O O Si O O O Si O Si O O Si O O O O O Si O Si O Si Si O O Si Si Si O O O O O Si O O O O Si Si O O O O Hf O O Hf Hf O O Hf O O O Hf O O O O O O O O O Hf O O O Hf Hf O O Hf O Hf O O Hf O Hf O Hf O O O Hf O Hf Hf O O O O O Hf Hf O Hf Hf Hf Hf O O O O O O Hf O O O O Hf O O O W Mg O O O O O O Mg W O", "tags": "011110111000001011111011111000010110111000100010011000110110111011010101211221211111222112112222112221111222212121111222221121121111112211222222111111111111", "positions_angstrom": [[4.499, 5.243, 8.153], [1.556, 2.256, 9.974], [5.162, 3.839, 12.099], [7.455, 8.512, 16.412], [4.44, 7.152, 10.087], [5.368, 9.921, 7.983], [5.049, 4.175, 13.695], [7.437, 5.679, 13.636], [0.683, 8.471, 12.503], [0.792, 3.009, 8.804], [7.914, 2.068, 6.529], [8.447, 5.785, 8.662], [2.76, 0.124, 5.789], [0.438, 2.083, 6.019], [9.366, 5.047, 9.877], [2.792, 8.955, 5.375], [9.856, 6.246, 12.992], [6.039, 1.136, 9.948], [9.754, 7.889, 12.995], [8.408, 4.966, 11.187], [7.428, 0.294, 11.968], [0.823, 3.657, 5.634], [4.362, 8.527, 10.93], [2.066, 1.174, 12.185], [7.007, 9.123, 13.963], [8.929, 3.676, 13.489], [1.102, 2.328, 11.538], [3.788, 9.513, 8.176], [1.086, 4.467, 8.085], [6.609, 2.054, 5.524], [2.963, 7.455, 6.206], [5.894, 8.741, 11.47], [4.731, 3.863, 5.899], [3.809, 2.972, 11.811], [4.249, 5.594, 9.755], [4.02, 1.155, 5.37], [1.55, 5.354, 11.232], [8.528, 8.36, 12.013], [3.369, 8.541, 12.219], [8.201, 5.135, 7.205], [9.337, 1.757, 5.776], [6.716, 5.608, 6.636], [10.14, 1.888, 12.058], [8.079, 3.522, 7.233], [2.84, 0.066, 7.408], [6.01, 0.874, 8.398], [5.232, 4.884, 10.864], [5.057, 2.26, 6.056], [9.622, 5.495, 6.435], [9.782, 2.248, 13.62], [3.556, 1.572, 12.577], [3.342, 8.028, 7.683], [1.396, 0.926, 5.328], [5.08, 5.308, 6.624], [7.179, 9.232, 12.35], [8.694, 5.133, 12.768], [7.493, 1.018, 7.72], [9.452, 8.347, 14.518], [2.102, 6.304, 12.436], [1.676, 6.366, 6.223], [2.73, 5.178, 10.132], [2.119, 7.854, 12.986], [9.849, 3.518, 9.491], [4.261, 6.503, 5.826], [3.705, 9.552, 9.823], [0.22, 5.848, 10.386], [0.707, 5.04, 6.572], [6.22, 1.248, 11.53], [0.707, 1.94, 7.601], [1.214, 3.915, 11.915], [5.08, 1.998, 7.669], [2.167, 8.035, 14.617], [9.03, 4.667, 21.132], [5.756, 10.148, 18.977], [0.062, 4.774, 17.151], [3.779, 2.08, 22.238], [7.279, 2.081, 22.24], [3.528, 1.742, 14.211], [5.528, 6.029, 22.613], [8.679, 9.96, 15.5], [1.918, 10.222, 18.996], [5.372, 4.893, 19.034], [8.776, 7.196, 18.47], [1.9, 8.823, 16.437], [0.275, 8.804, 20.856], [9.032, 3.225, 22.662], [3.778, 8.803, 20.854], [3.824, 5.798, 17.134], [4.892, 1.091, 16.462], [3.783, 6.081, 20.654], [8.75, 3.158, 15.943], [9.074, 4.763, 19.043], [7.273, 8.802, 20.855], [9.023, 9.916, 21.14], [7.277, 6.083, 20.654], [9.024, 0.781, 22.612], [2.187, 4.869, 19.037], [7.385, 8.89, 18.314], [5.526, 9.919, 21.143], [7.283, 3.553, 20.846], [2.028, 3.222, 22.656], [0.091, 0.474, 18.474], [9.146, 2.002, 18.892], [3.746, 3.877, 18.107], [9.047, 9.836, 19.106], [0.279, 6.083, 20.653], [5.531, 4.669, 21.131], [5.527, 0.784, 22.619], [0.276, 7.326, 22.243], [0.667, 2.512, 14.424], [3.777, 7.327, 22.242], [5.966, 7.381, 18.532], [9.023, 8.471, 22.667], [5.092, 2.212, 18.688], [1.897, 2.098, 15.9], [3.673, 8.816, 17.59], [7.0, 1.584, 18.664], [0.277, 2.08, 22.236], [2.026, 6.027, 22.609], [3.781, 3.551, 20.844], [2.027, 0.78, 22.61], [0.275, 0.832, 20.653], [10.444, 9.776, 16.708], [7.201, 5.624, 18.342], [7.273, 7.327, 22.244], [7.375, 5.776, 16.373], [0.103, 6.238, 18.56], [2.026, 9.914, 21.138], [6.883, 7.217, 14.929], [3.957, 7.045, 18.547], [6.558, 2.014, 14.475], [0.249, 2.056, 17.143], [2.64, 2.161, 18.016], [1.499, 7.435, 17.866], [3.785, 0.832, 20.655], [2.027, 8.47, 22.665], [3.794, 0.495, 18.25], [7.431, 3.473, 17.968], [7.274, 0.833, 20.656], [0.279, 3.552, 20.842], [5.524, 8.474, 22.672], [2.031, 4.666, 21.131], [9.027, 6.029, 22.611], [5.53, 3.227, 22.657], [5.603, 3.825, 16.202], [5.064, 2.378, 15.249], [4.263, 5.278, 15.264], [3.222, 3.579, 15.986], [4.838, 0.662, 12.218], [9.077, 0.969, 14.316], [2.462, 0.235, 16.334], [6.419, 2.804, 11.906], [7.683, 0.364, 17.193], [7.323, 4.148, 15.036], [9.38, 3.383, 17.546], [5.064, 6.956, 14.864]]}, "structure_after_r2SCAN": {"cell_angstrom": [10.5, 10.5, 28.0], "elements": "O O Si O O O O O O Si Si O Si Si Si O O O Si O O O Si O O O Si Si O O Si O O O Si O Si O O Si O O O O O Si O Si O Si Si O O Si Si Si O O O O O Si O O O O Si Si O O O O Hf O O Hf Hf O O Hf O O O Hf O O O O O O O O O Hf O O O Hf Hf O O Hf O Hf O O Hf O Hf O Hf O O O Hf O Hf Hf O O O O O Hf Hf O Hf Hf Hf Hf O O O O O O Hf O O O O Hf O O O W Mg O O O O O O Mg W O", "tags": "011110111000001011111011111000010110111000100010011000110110111011010101211221211111222112112222112221111222212121111222221121121111112211222222111111111111", "positions_angstrom": [[4.499, 5.243, 8.153], [1.558, 2.259, 9.966], [5.103, 3.809, 12.048], [7.353, 8.506, 16.298], [4.384, 7.138, 10.076], [5.368, 9.921, 7.983], [4.942, 4.147, 13.638], [7.334, 5.672, 13.541], [0.647, 8.428, 12.419], [0.792, 3.009, 8.804], [7.914, 2.068, 6.529], [8.447, 5.785, 8.662], [2.76, 0.124, 5.789], [0.438, 2.083, 6.019], [9.357, 5.039, 9.86], [2.792, 8.955, 5.375], [9.783, 6.236, 12.971], [5.979, 1.14, 9.941], [9.713, 7.878, 12.936], [8.367, 4.962, 11.138], [7.401, 0.28, 11.912], [0.823, 3.657, 5.634], [4.324, 8.515, 10.906], [2.013, 1.127, 12.148], [6.951, 9.107, 13.874], [8.846, 3.674, 13.42], [1.067, 2.311, 11.516], [3.788, 9.513, 8.176], [1.086, 4.467, 8.085], [6.609, 2.054, 5.524], [2.963, 7.455, 6.206], [5.864, 8.731, 11.402], [4.731, 3.863, 5.899], [3.776, 2.915, 11.731], [4.218, 5.583, 9.74], [4.02, 1.155, 5.37], [1.531, 5.327, 11.225], [8.497, 8.346, 11.94], [3.335, 8.529, 12.198], [8.201, 5.135, 7.205], [9.337, 1.757, 5.776], [6.716, 5.608, 6.636], [10.083, 1.888, 11.984], [8.079, 3.522, 7.233], [2.84, 0.066, 7.408], [6.01, 0.874, 8.398], [5.202, 4.872, 10.841], [5.057, 2.26, 6.056], [9.622, 5.495, 6.435], [9.692, 2.246, 13.537], [3.503, 1.535, 12.527], [3.342, 8.028, 7.683], [1.396, 0.926, 5.328], [5.08, 5.308, 6.624], [7.151, 9.217, 12.269], [8.621, 5.135, 12.713], [7.493, 1.018, 7.72], [9.419, 8.37, 14.443], [2.077, 6.274, 12.434], [1.676, 6.366, 6.223], [2.708, 5.151, 10.125], [2.077, 7.834, 12.943], [9.845, 3.512, 9.48], [4.261, 6.503, 5.826], [3.675, 9.551, 9.815], [0.205, 5.832, 10.39], [0.707, 5.04, 6.572], [6.18, 1.238, 11.516], [0.707, 1.94, 7.601], [1.202, 3.891, 11.921], [5.08, 1.998, 7.669], [2.091, 8.023, 14.567], [8.887, 4.664, 21.014], [5.627, 10.158, 18.862], [-0.081, 4.789, 17.023], [3.635, 2.077, 22.12], [7.135, 2.078, 22.122], [3.429, 1.754, 14.151], [5.384, 6.026, 22.495], [8.57, 9.96, 15.401], [1.772, 10.217, 18.881], [5.234, 4.903, 18.928], [8.625, 7.187, 18.36], [1.776, 8.833, 16.366], [0.131, 8.8, 20.738], [8.888, 3.222, 22.544], [3.635, 8.8, 20.735], [3.688, 5.813, 17.03], [4.788, 1.093, 16.387], [3.639, 6.078, 20.536], [8.63, 3.156, 15.834], [8.942, 4.761, 18.932], [7.13, 8.799, 20.737], [8.88, 9.912, 21.021], [7.133, 6.08, 20.536], [8.881, 0.778, 22.494], [2.037, 4.864, 18.923], [7.252, 8.878, 18.196], [5.383, 9.916, 21.024], [7.14, 3.55, 20.728], [1.884, 3.219, 22.538], [-0.052, 0.484, 18.367], [9.001, 2.006, 18.792], [3.62, 3.879, 18.011], [8.902, 9.842, 18.993], [0.136, 6.08, 20.535], [5.388, 4.666, 21.013], [5.384, 0.781, 22.501], [0.132, 7.323, 22.124], [0.571, 2.511, 14.343], [3.634, 7.324, 22.124], [5.827, 7.38, 18.407], [8.879, 8.468, 22.549], [4.964, 2.225, 18.609], [1.798, 2.097, 15.808], [3.55, 8.82, 17.499], [6.866, 1.581, 18.551], [0.134, 2.077, 22.118], [1.883, 6.024, 22.491], [3.638, 3.548, 20.726], [1.884, 0.777, 22.491], [0.131, 0.829, 20.535], [10.329, 9.787, 16.615], [7.061, 5.626, 18.232], [7.13, 7.324, 22.125], [7.244, 5.777, 16.267], [-0.031, 6.236, 18.44], [1.883, 9.911, 21.019], [6.752, 7.205, 14.829], [3.809, 7.047, 18.452], [6.467, 2.028, 14.422], [0.132, 2.077, 17.055], [2.52, 2.164, 17.914], [1.372, 7.44, 17.795], [3.641, 0.829, 20.537], [1.883, 8.467, 22.547], [3.667, 0.494, 18.149], [7.316, 3.476, 17.857], [7.131, 0.83, 20.538], [0.136, 3.549, 20.724], [5.38, 8.471, 22.553], [1.887, 4.663, 21.013], [8.884, 6.026, 22.493], [5.386, 3.224, 22.539], [5.48, 3.838, 16.142], [4.963, 2.396, 15.183], [4.086, 5.289, 15.154], [3.106, 3.588, 15.889], [4.808, 0.639, 12.221], [8.98, 0.976, 14.227], [2.341, 0.235, 16.237], [6.379, 2.795, 11.885], [7.57, 0.373, 17.073], [7.202, 4.157, 14.946], [9.253, 3.386, 17.436], [4.941, 6.931, 14.728]]}, "run_times": ["melt and quench of 2 cells with the learned potential PET-MAD, 64 runs (156 atoms): 2,168 to 6,032 s each on 4 vCPUs (AMD EPYC, Intel Xeon).", "r²SCAN relaxation, 128 runs (156 atoms): 76 to 901 s each on 16 vCPUs (AMD EPYC, Intel Xeon).", "HSE06 single point, 4 runs (156 atoms): 387 to 695 s each on 16 vCPUs (AMD EPYC)."]}